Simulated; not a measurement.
{"property": "hyperfine couplings of a paramagnetic defect, as ESR and ENDOR would see them", "host": "monoclinic HfO₂", "formula": "HfO2", "defect": "Ca on a site of Hf next to F on a site of O", "symbol": "Ca_Hf–F_O", "charge": 0, "spin_S": "1/2", "lies_on": "site 2 of O's 2 kinds (3 Hf at a mean 2.08 Å in the crystal)", "method": "Every coupling is calculated by DFT, and not measured, in the plane-wave PAW program VASP 6.6.1 (a patched build), with the tensors as in Szász, Hornos, Marsman and Gali (Phys. Rev. B 88, 075202). Each is under its method's name: the screened hybrid HSE06; DD-PBE0, an unscreened hybrid with a share of 1/ε∞ = 0.22 of exact exchange (with ε∞ from r²SCAN in our DFT code); the meta-GGA r²SCAN; or the GGA PBEsol. With less exact exchange a trapped carrier tends to spread further. The cell has 144 sites, on r²SCAN's lattice from our DFT code, with the Γ point alone, a cutoff of 400 eV and the PAW files Ca_sv_GW, F, Hf_sv and O. The starting structure and the spin came from an earlier search over sites, shapes and spins, in r²SCAN and HSE06 in our DFT code. HSE06 relaxed it at that spin, aiming at forces under 0.05 eV/Å. Each method was then made self-consistent at that one structure and spin, from HSE06's orbitals. The contact term includes VASP's perturbative term for the core's polarisation at F and O, which VASP finds with a GGA's potential in every method. It leaves out the frozen core's polarisation at Ca and Hf. No quadrupole coupling is given for Hf, as the field gradient there depends too much on the PAW file or on spin–orbit coupling. The calculation is scalar-relativistic, with no spin–orbit coupling, and so has no g shift and no orbital term. It has no vibrations either. Nuclear spins, moments and abundances are from EasySpin's table, after Stone (IAEA INDC(NDS)-0658 and 0650).", "lab_check": "For nuclei other than transition-metal guests' own, the method passed its check against 73 measured couplings of 45 centres: HSE06's median error in a coupling's size was 7%, with 65 within 30%. DD-PBE0's was 7%, r²SCAN's 10% and PBEsol's 19%. HSE06's median error in 16 measured quadrupole couplings' sizes was 8%, and 58 of 71 centres had the point group of their source's model. Signs weren't checked, and many of the measured values were read from abstracts or from others' tables. Another 8 measured centres have no finished calculation.", "known_error": "In tests in HSE06 on a few centres, the largest coupling of the atom with the most spin changed by up to 7% in a cell twice as large (5 centres, in SiC, AlN, Si₃N₄ and HfO₂), by up to 3% with a higher cutoff and finer grids (9 centres), and by under 1% when relaxed further (10). In the first two of those tests, weaker couplings changed by up to 11% and 6%. All of those were at the Γ point. For five more centres in smaller cells of InGaZnO₄, In₂O₃ and ZnO, three of them at a mean-value point, the higher cutoff and finer grids changed none by over 4%. In narrower gaps the spin reaches further, and the errors are larger: for Se⁺ in Si, in PBEsol, 512 sites on a mesh changed the nearest Si's coupling by about 20%, and a weaker one by over a factor of two. Each PAW file was tested on a few small radicals or free ions, against all-electron X2C in PySCF in the same functional, with the coupling's operator by our own code. Each isotope below has VASP's error in a for the worst test with s-like spin, and for the worst with pure p or d spin, whose a comes from polarisation alone, where there was such a test. Those errors are percentages of the all-electron HSE06 value, and a positive one lies on the side away from zero. With p or d spin, much of r²SCAN's and PBEsol's difference from HSE06 in a is this error in the core's treatment, so b and the atoms' spins compare the functionals more fairly. The field gradients weren't tested in that way. Quadrupole couplings of B, Zn, Ga, Ge and In may be somewhat off. Searching 61 defects again, with three times the random moves, found a lower state at 7 of their 183 stable charges (4%).", "definitions": "Couplings are for H = S·A·I, with the state's whole spin S, and include the sign of the isotope's magnetic moment. The isotropic part a is the contact term. The axial part b is half of the dipolar principal value of largest size, so an axial tensor has a + 2b along its axis and a − b across it. At g = 2, 28.0 MHz splits a line by 1 mT. Vzz is the electric field gradient's principal value of largest size, and η is |Vxx − Vyy|/|Vzz|. In the methods other than HSE06, b and Vzz are from the principal values whose axes lie nearest to HSE06's. An atom's spin is the net spin, in electrons, of all the space that is nearer to it than to any other atom, so a vacancy's is shared among its neighbours. The parts by angular momentum are those within its PAW sphere, which misses much of a diffuse orbital and can take in some of a neighbour's. Places are in Å from the defect's middle. They and the axes are in the Cartesian frame of the primitive cell below. A small v is a vacancy.", "notes": ["In the search this charge was never the lowest, at any Fermi level in the gap, so it would be seen only out of equilibrium, as after light or irradiation."], "structure_in_HSE06": {"in_words": "One Ca lies on a 7-fold site of Hf, with 1 F at 2.23 Å and 6 O at 2.25 to 2.38 Å. One F lies on a 3-fold site of O, with 2 Hf at 2.09 to 2.22 Å, 1 Ca at 2.23 Å and 2 O at 2.47 to 2.61 Å. Those two atoms are 2.23 Å apart.", "atoms_as_element_x_y_z_spin": ["Ca -0.64 -0.83 0.37 0.01", "F 0.64 0.83 -0.37 0.00", "Hf 2.39 1.93 -0.08 0.00", "Hf -0.22 1.45 -2.33 0.00", "O -1.34 -2.32 -1.16 0.00", "O 0.18 -0.04 2.35 0.01", "O -1.80 -2.39 1.60 0.00", "O -2.28 0.44 1.41 0.00", "O 1.49 -1.78 0.65 0.61", "O -1.73 0.38 -1.36 0.00", "O 1.54 2.51 -1.95 0.00", "O 1.11 3.33 0.64 0.00", "O 0.98 -0.08 -2.95 0.00", "O 2.94 0.44 1.34 0.00", "O 3.35 0.31 -1.28 0.00", "O -1.24 2.97 -1.07 0.00", "O 3.37 -2.25 1.53 0.35"]}, "spin_on_all_atoms_by_element": {"HSE06": {"Ca": 0.01, "F": 0.0, "Hf": -0.03, "O": 1.01}, "DD-PBE0": {"Ca": 0.01, "F": 0.0, "Hf": -0.02, "O": 1.01}, "r²SCAN": {"Ca": 0.01, "F": 0.0, "Hf": -0.02, "O": 1.01}, "PBEsol": {"Ca": 0.01, "F": 0.0, "Hf": -0.01, "O": 1.0}}, "isotopes": {"⁴³Ca": {"I": "7/2", "γ/2π_MHz/T": -2.869, "Q_barn": -0.0408, "natural_abundance_percent": 0.135, "tests_on_radicals": {"with s-like spin": {"all_electron_a_in_HSE06_MHz": -299, "VASP's_error_percent": {"HSE06": 2, "r²SCAN": 3, "PBEsol": 3}}, "VASP's_error_in_b_in_HSE06_percent": -3}}, "¹⁹F": {"I": "1/2", "γ/2π_MHz/T": 40.078, "natural_abundance_percent": 100.0, "tests_on_radicals": {"with s-like spin": {"all_electron_a_in_HSE06_MHz": 999, "VASP's_error_percent": {"HSE06": -1, "r²SCAN": 7, "PBEsol": 0}}, "with pure p spin": {"all_electron_a_in_HSE06_MHz": 153, "VASP's_error_percent": {"HSE06": 32, "r²SCAN": 205, "PBEsol": 59}}, "VASP's_error_in_b_in_HSE06_percent": 1}}, "¹⁷O": {"I": "5/2", "γ/2π_MHz/T": -5.774, "Q_barn": -0.0256, "natural_abundance_percent": 0.038, "tests_on_radicals": {"with s-like spin": {"all_electron_a_in_HSE06_MHz": -275, "VASP's_error_percent": {"HSE06": 3, "r²SCAN": 15, "PBEsol": 6}}, "with pure p spin": {"all_electron_a_in_HSE06_MHz": -58.8, "VASP's_error_percent": {"HSE06": 5, "r²SCAN": 69, "PBEsol": 19}}, "VASP's_error_in_b_in_HSE06_percent": 2}}, "¹⁷⁷Hf": {"I": "7/2", "γ/2π_MHz/T": 1.728, "Q_barn": 3.37, "natural_abundance_percent": 18.6, "tests_on_radicals": {"with pure d spin": "none", "with s-like spin": {"all_electron_a_in_HSE06_MHz": 511, "VASP's_error_percent": {"HSE06": 10, "r²SCAN": 10, "PBEsol": 12}}, "VASP's_error_in_b_in_HSE06_percent": -7}}}, "about_the_shells": "No symmetry was imposed on the runs. The approximate point group has those of the crystal's operations that keep the nearby atoms within 0.07 Å (0.2 Å in a flexible network, if its bonds match), and the main spins and their couplings within 15%, in HSE06 or on a mesh if one was run. Spins and tensors are averaged over it, since the supercell and its k-point often have less symmetry than the defect. Where they split like nuclei by more than that, the group found is too low. A shell is the nuclei of one element that lie about as far from the defect's middle and whose principal values match within about 5% of the largest, by symmetry or by chance. Its values are their mean, and its place, neighbours and axis are those of one of them. Only the defect's own atoms, those with the most spin and the most strongly coupled are given, and none that lies nearly as close to the defect's image in the next cell. The values are for one frozen structure, whose spin can be gathered on fewer atoms than ESR finds. A real centre that hops or tunnels between like distortions shows their average, and one on another of the host's sites may differ.", "approximate_point_group": "C1", "shells": [{"nucleus": "⁴³Ca", "count": 1, "role": "the defect's own", "place_Å": "-0.64 -0.83 0.37", "from_the_nearest_atom_with_the_most_spin_Å": 2.35, "neighbours": "1 F at 2.23 Å and 6 O at 2.25 to 2.38 Å", "spin_on_each_atom": {"HSE06": 0.015, "DD-PBE0": 0.015, "r²SCAN": 0.014, "PBEsol": 0.015}, "spin_in_its_sphere_in_HSE06": {"s": 0.004, "p": 0.004, "d": 0.006}, "isotropic_a_MHz": {"HSE06": -10.7, "DD-PBE0": -10.6, "r²SCAN": -10.3, "PBEsol": -8.06}, "axial_b_MHz": {"HSE06": -2.56, "DD-PBE0": -2.57, "r²SCAN": -2.67, "PBEsol": -2.59}, "principal_values_in_HSE06_MHz": [-15.8, -8.1, -8.08], "axis_of_b_in_HSE06": "0.88 -0.47 0.05", "quadrupole_coupling_eQVzz/h_MHz": {"HSE06": 3.37, "DD-PBE0": 3.36, "r²SCAN": 3.3, "PBEsol": 3.1}, "η_in_HSE06": 0.94}, {"nucleus": "¹⁹F", "count": 1, "role": "the defect's own", "place_Å": "0.64 0.83 -0.37", "from_the_nearest_atom_with_the_most_spin_Å": 2.94, "neighbours": "2 Hf at 2.09 to 2.22 Å and 1 Ca at 2.23 Å", "spin_on_each_atom": {"HSE06": 0.001, "DD-PBE0": 0.001, "r²SCAN": 0.001, "PBEsol": 0.001}, "isotropic_a_MHz": {"HSE06": 0.22, "DD-PBE0": -0.09, "r²SCAN": -0.32, "PBEsol": -0.62}, "core's_part_of_a_in_HSE06_MHz": -0.72, "axial_b_MHz": {"HSE06": 3.05, "DD-PBE0": 3.08, "r²SCAN": 3.18, "PBEsol": 3.47}, "principal_values_in_HSE06_MHz": [6.32, -2.93, -2.72], "axis_of_b_in_HSE06": "-0.32 0.90 -0.28"}, {"nucleus": "¹⁷O", "count": 1, "role": "the one with the most spin in HSE06", "place_Å": "1.49 -1.78 0.65", "neighbours": "2 Hf at 2.04 to 2.12 Å, 1 O at 2.13 Å and 1 Ca at 2.35 Å", "spin_on_each_atom": {"HSE06": 0.613, "DD-PBE0": 0.605, "r²SCAN": 0.574, "PBEsol": 0.508}, "spin_in_its_sphere_in_HSE06": {"s": 0.01, "p": 0.518}, "isotropic_a_MHz": {"HSE06": -46.8, "DD-PBE0": -44.0, "r²SCAN": -79.1, "PBEsol": -29.8}, "core's_part_of_a_in_HSE06_MHz": 83.6, "axial_b_MHz": {"HSE06": -97.4, "DD-PBE0": -96.2, "r²SCAN": -91.7, "PBEsol": -78.5}, "principal_values_in_HSE06_MHz": [-242, 51.5, 49.7], "axis_of_b_in_HSE06": "0.91 -0.14 0.40", "quadrupole_coupling_eQVzz/h_MHz": {"HSE06": -10.7, "DD-PBE0": -10.5, "r²SCAN": -9.7, "PBEsol": -8.12}, "η_in_HSE06": 0.26}, {"nucleus": "¹⁷O", "count": 1, "place_Å": "3.37 -2.25 1.53", "from_the_nearest_atom_with_the_most_spin_Å": 2.13, "neighbours": "1 O at 2.13 Å and 4 Hf at 2.21 to 2.34 Å", "spin_on_each_atom": {"HSE06": 0.354, "DD-PBE0": 0.356, "r²SCAN": 0.354, "PBEsol": 0.346}, "spin_in_its_sphere_in_HSE06": {"s": 0.011, "p": 0.304}, "isotropic_a_MHz": {"HSE06": -69.9, "DD-PBE0": -67.3, "r²SCAN": -84.2, "PBEsol": -49.6}, "core's_part_of_a_in_HSE06_MHz": 49.6, "axial_b_MHz": {"HSE06": -58.1, "DD-PBE0": -58.4, "r²SCAN": -57.9, "PBEsol": -54.3}, "principal_values_in_HSE06_MHz": [-186, -12.1, -11.4], "axis_of_b_in_HSE06": "0.89 -0.13 0.43", "quadrupole_coupling_eQVzz/h_MHz": {"HSE06": -5.65, "DD-PBE0": -5.7, "r²SCAN": -5.58, "PBEsol": -5.27}, "η_in_HSE06": 0.04}, {"nucleus": "¹⁷⁷Hf", "count": 1, "place_Å": "2.33 -3.45 -0.19", "from_the_nearest_atom_with_the_most_spin_Å": 2.04, "neighbours": "7 O at 2.02 to 2.34 Å", "spin_on_each_atom": {"HSE06": -0.015, "DD-PBE0": -0.015, "r²SCAN": -0.014, "PBEsol": -0.011}, "spin_in_its_sphere_in_HSE06": {"s": -0.001, "p": -0.001, "d": -0.015}, "isotropic_a_MHz": {"HSE06": -26.8, "DD-PBE0": -25.8, "r²SCAN": -23.3, "PBEsol": -18.3}, "axial_b_MHz": {"HSE06": -1.08, "DD-PBE0": -1.06, "r²SCAN": -1.02, "PBEsol": -0.96}, "principal_values_in_HSE06_MHz": [-28.9, -26.6, -24.8]}, {"nucleus": "¹⁷⁷Hf", "count": 1, "place_Å": "1.82 -1.10 2.63", "from_the_nearest_atom_with_the_most_spin_Å": 2.12, "neighbours": "7 O at 1.98 to 2.30 Å", "spin_on_each_atom": {"HSE06": -0.012, "DD-PBE0": -0.011, "r²SCAN": -0.011, "PBEsol": -0.008}, "spin_in_its_sphere_in_HSE06": {"s": -0.001, "d": -0.012}, "isotropic_a_MHz": {"HSE06": -23.6, "DD-PBE0": -22.6, "r²SCAN": -19.6, "PBEsol": -14.7}, "axial_b_MHz": {"HSE06": 1.78, "DD-PBE0": 1.82, "r²SCAN": 1.96, "PBEsol": 2.41}, "principal_values_in_HSE06_MHz": [-26.4, -24.4, -20.0], "axis_of_b_in_HSE06": "0.69 -0.16 0.71"}, {"nucleus": "¹⁷⁷Hf", "count": 1, "place_Å": "4.06 -3.79 2.98", "from_the_nearest_atom_with_the_most_spin_Å": 4.01, "neighbours": "7 O at 2.04 to 2.26 Å", "spin_on_each_atom": {"HSE06": 0.006, "DD-PBE0": 0.006, "r²SCAN": 0.006, "PBEsol": 0.007}, "spin_in_its_sphere_in_HSE06": {"p": 0.002, "d": 0.003}, "isotropic_a_MHz": {"HSE06": 8.45, "DD-PBE0": 8.37, "r²SCAN": 5.93, "PBEsol": 3.5}, "axial_b_MHz": {"HSE06": 3.38, "DD-PBE0": 3.46, "r²SCAN": 3.64, "PBEsol": 4.13}, "principal_values_in_HSE06_MHz": [15.2, 5.12, 5.03], "axis_of_b_in_HSE06": "0.11 -0.66 0.75"}, {"nucleus": "¹⁷⁷Hf", "count": 1, "place_Å": "4.48 -0.72 0.34", "from_the_nearest_atom_with_the_most_spin_Å": 3.19, "neighbours": "7 O at 2.04 to 2.24 Å", "spin_on_each_atom": {"HSE06": -0.003, "DD-PBE0": -0.003, "r²SCAN": -0.003, "PBEsol": -0.003}, "spin_in_its_sphere_in_HSE06": {"d": -0.003}, "isotropic_a_MHz": {"HSE06": -5.84, "DD-PBE0": -5.78, "r²SCAN": -6.5, "PBEsol": -6.13}, "axial_b_MHz": {"HSE06": -0.24, "DD-PBE0": -0.24, "r²SCAN": -0.28, "PBEsol": -0.22}, "principal_values_in_HSE06_MHz": [-6.33, -5.62, -5.59], "axis_of_b_in_HSE06": "0.56 0.66 -0.49"}], "agreement_between_methods": {"about": "Each is against HSE06. The overlap is 1 − Σ|s − s′|/Σ(|s| + |s′|) over all atoms, and is 1 where their spins are the same. The counts and the mean are over the shells above that have a principal value of 5 MHz or more in HSE06, and the mean is of the changes' sizes, in the principal value whose axis lies nearest to that of HSE06's largest. DD-PBE0 has nearly HSE06's share of exact exchange in this host, so their agreement is little test.", "DD-PBE0": {"overlap_of_the_atoms'_spins": 0.99, "shells_with_the_same_sign_of_a": "7 of 8", "same_strongest_shell": true, "mean_change_in_the_largest_principal_value_percent": 2}, "r²SCAN": {"overlap_of_the_atoms'_spins": 0.96, "shells_with_the_same_sign_of_a": "7 of 8", "same_strongest_shell": true, "mean_change_in_the_largest_principal_value_percent": 9}, "PBEsol": {"overlap_of_the_atoms'_spins": 0.89, "shells_with_the_same_sign_of_a": "7 of 8", "same_strongest_shell": true, "mean_change_in_the_largest_principal_value_percent": 18}}, "host_crystal": {"space_group": "P2_1/c", "primitive_cell_Å": ["5.1136 0.0000 -0.0068", "0.0000 5.1816 0.0000", "-0.8647 0.0000 5.2237"], "supercell_matrix": [[-1, 2, -1], [1, 2, 1], [2, -1, -1]], "nearest_image_Å": 12.4}, "run_times": ["a rough start in PBEsol or PBEsol+U, an HSE06 relaxation, and the couplings in HSE06 and then in the three other methods, in VASP (144 atoms): 6,958 s on 16 vCPUs (AMD EPYC)."]}